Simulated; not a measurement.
{"formula": "BaMgRhAl2", "space_group": "P4/mmm", "property": "optical response and colour of a metal", "method": {"name": "r²SCAN", "program": "dft", "known_error": "In our tests on 21 metals, its reflectance near 633 nm missed the measured one by 4 percentage points in the median, but by 19 to 28 in copper, TiN and AuAl₂, and in an earlier test by 38 in VN."}, "notes": ["The spectrum is that of independent particles, without local fields or spin–orbit coupling. The free electrons' damping isn't calculated, but taken as 0.1 eV. The transitions between bands are smeared by 0.1 eV, and their lifetimes, which would smooth peaks and dips, are left out.", "A reflectance is a flat surface's at normal incidence, and the colour is that of its mirror reflection in daylight. They and ε are means over polarisations. The film is free-standing and has that mean ε, and the sunlight is AM1.5G. The sphere is far smaller than the wavelength, and a value for a range is a mean over photon energy.", "These are the figures of the magnetic order that is given, and can change much with that order. The plasma energy and colour can be far off if the moments are false.", "The lowest plasmon is taken as the first energy at which ε₁ rises through zero with an ε₂ under 2, or under 5 if that zero is sharp. The strongest peak of energy loss can lie far higher. Over 8 eV ε₁ often grazes zero, so the plasmon can be many eV wide, and another zero could have counted. Its energy hasn't been tested against measurement."], "caution": "The crystal's structure or ground state is in some doubt; see the notes after the results.", "values": {"unscreened_plasma_energy_of_free_electrons_eV": 2.64, "least_unscreened_plasma_energy_over_polarisations_eV": 2.4, "polarisation_of_plasmon_and_onset": "across c", "lowest_plasmon_eV": 11.88, "interband_onset_eV": null, "reflectance_percent": {"450 nm": 49, "550 nm": 44, "633 nm": 42, "650 nm": 42}, "permittivity_at_633_nm": {"ε1": 11, "ε2": 14}, "interband_ε2": {"0.5 eV": 12, "0.75 eV": 9.6, "1 eV": 10, "1.25 eV": 10, "1.5 eV": 11, "2 eV": 14, "3 eV": 18, "5 eV": 5.8}, "colour_CIELAB": {"L*": 72, "a*": 0, "b*": -5, "C*": 5}, "sunlight_absorbed_by_an_opaque_piece_percent": 57, "daylight_through_a_10_nm_film_percent": 28, "width_of_hyperbolic_range_eV": 0.0, "absorption_of_a_small_sphere_in_water_um2_per_um3": {"400 to 700 nm": 11, "700 to 1350 nm": 4.8}, "mean_interband_ε2_from_800_to_2500_nm": 10}, "structure": {"cell": {"a": 4.827, "c": 5.061}, "sites": [["Ba", "1a", 0, 0, 0], ["Mg", "1c", 0.5, 0.5, 0], ["Rh", "1d", 0.5, 0.5, 0.5], ["Al", "2e", 0, 0.5, 0.5]], "relaxed_in": "r²SCAN", "starting_structure": "a calculated one from the Alexandria database"}, "ground_state": {"method": "r²SCAN", "program": "dft", "energy_above_hull_meV_per_atom": 84, "magnetic_order": "ferromagnetic", "kind_of_order_is_decided_in_this_method": false}, "notes_on_the_results": {"notes": ["The free electrons' plasma energy is 2.64 eV (2.8 across c and 2.4 along c). The plasmon is given for light polarised across c, where the crystal conducts best. That polarisation's ε₁ first rises through zero at 0.64 eV, but with an ε₂ of 13 that is too damped to count as a plasmon. The lowest zero that is sharp, or has little loss, is the plasmon at 11.88 eV.", "Up to 8 eV, the mean ε₂ of the transitions between bands has a local peak of 19 at 2.7 eV. For light polarised across c, the ε₂ of the transitions between bands is already over 1 at 0.3 eV, the lowest energy that is looked at, so no onset is given. A clear window, in which it stays under 1 just above the plasmon, is looked for only where the plasmon lies under 5 eV.", "At 633 nm, depending on the polarisation, it reflects 43% across c and 40% along c, a contrast of 3 points.", "The absorption of a small sphere of it in water has no strong, clear peak between 0.5 and 5 eV, but rises to 81 μm² per μm³ by 5 eV. The sphere's plasmon needs ε₁ near −3.5 and a small ε₂.", "From 4.77 eV to 5.33 eV, ε₁ is negative for one polarisation and positive for another. But to count as hyperbolic it has to be larger in size than ε₂ in both, and no such range is 0.05 eV wide. Within that stretch it comes nearest at 4.96 eV, where ε is −2.9 + 5.9i across c and 0.68 + 5.6i along c.", "The remaining notes are on the crystal's structure and ground state.", "DFT often gives a metal weak moments that the real one lacks, so this one's may not be real."]}, "run_times": {"this_property": ["r²SCAN single point with independent-particle optics (5 atoms, 700 k-points, 175-point k-mesh for the optics, 67 bands, k·p interpolation between the k-points, spin-polarised): 83 s on 4 vCPUs (Intel Xeon)."]}}